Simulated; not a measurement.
{"formula": "FePt8", "space_group": "I4/mmm", "property": "relaxed structure and formation energy", "method": {"name": "r²SCAN", "program": "our DFT code", "known_error": "On magnetic metals in our tests, it missed measured formation enthalpies by 0.08 eV per atom and volumes by 2% on average. Its competing phases and elements may have used one too. Put on one zero, their energies agreed within 0.13 meV per atom in nine of ten, but about one magnetic run in fifty ended in another state."}, "notes": ["A learned potential took the relaxation's first steps, and DFT finished it. No distortion of lower symmetry was looked for, except any that an order of spins or orbitals brings, so the crystal may be unstable against one.", "The values with spin–orbit coupling rest on a further run, with no atom moved and the spins started along c. All the others leave it out. In our tests on six compounds, our DFT code and VASP differed by 0.01 eV per atom on average in the coupling's effect on the formation energy.", "The hull is built from a list of measured and predicted phases of these elements, in the same method. Most of those were relaxed by a learned potential and then loosely by DFT, which in a few left the potential's cell as it was.", "In our tests the cohesive energies of 22 transition metals missed by 0.4 eV per atom on average, and a compound carries its elements' errors in proportion.", "The states at the Fermi level are averaged over about 0.1 eV.", "A label such as Pt1 counts that element's sites, in the structure's order.", "The formation energy is relative to ferromagnetic bcc Fe and fcc Pt.", "Our list of phases has no other structure of this formula, so none was compared.", "r²SCAN puts the magnetic metals Cr, Fe and Co too low in energy beside many of their compounds, so one that has been made can seem unstable, most of all where that element is among its competing phases. In our tests, the formation energies of CoSb, Co₂P, Zr₂Co, HfCo₂, FeGe, FeSi and Cr₃Si lay about 0.1 to 0.2 eV per atom above measured ones, but those of Pt's alloys with Cr or Fe (CrPt₃, FePt, FePt₃ and Fe₃Pt) lay about as far below.", "r²SCAN can give a metal moments that are too large, or that the real one lacks, and can choose the wrong order."], "structure": {"cell": {"a": 8.317, "c": 3.908}, "sites": [["Fe", "2a", 0, 0, 0], ["Pt", "8h", 0.3377, 0.3377, 0], ["Pt", "8i", 0.3289, 0, 0]], "relaxed_in": "r²SCAN", "before_relaxation": {"source": "a calculated one, made by putting other elements into a structure from the Materials Project or the Crystallography Open Database and relaxing it with the learned potential PET-OMat", "space_group": "I4/mmm", "cell": {"a": 8.369, "c": 3.92}, "sites": [["Fe", "2a", 0, 0, 0], ["Pt", "8h", 0.3379, 0.3379, 0], ["Pt", "8i", 0.3286, 0, 0]]}}, "values": {"formation_energy_eV_per_atom": -0.167, "energy_above_hull_meV_per_atom": 0, "cohesive_energy_eV_per_atom": 5.74, "band_gap_eV": 0.0, "states_at_fermi_level_per_eV_per_atom": 0.84, "unenhanced_sommerfeld_coefficient_mJ_per_K2_per_mol_of_atoms": 1.97, "density_g_per_cm3": 19.86, "volume_Å3_per_atom": 15.02, "magnetic_order": "ferromagnetic", "kind_of_order_is_decided_in_this_method": true, "net_moment_μB_per_formula_unit": 5.93, "formation_energy_with_spin_orbit_eV_per_atom": -0.155, "band_gap_with_spin_orbit_eV": 0.0, "states_at_fermi_level_with_spin_orbit_per_eV_per_atom": 0.89, "dimensions_of_bonding": 3, "is_polar": false, "nearest_neighbours_Å": {"Pt–Pt": 2.7, "Fe–Pt": 2.73}, "neighbours": {"Fe": "12 Pt (8 at 2.73 and 4 at 2.74 Å) [cuboctahedron]", "Pt1": "10 Pt at 2.70 to 2.84 Å and 2 Fe at 2.73 Å [cuboctahedron]", "Pt2": "1 Fe at 2.74 Å and 11 Pt at 2.75 to 2.85 Å [cuboctahedron]"}, "shortest_distances_of_other_pairs_Å": {"Fe–Fe": 3.91}, "lowest_mixture_of_other_formulas": [{"formula": "FePt5", "space_group": "Cmmm", "share_of_atoms": 0.667, "formation_energy_eV_per_atom": -0.225, "structure_is_from": "OQMD"}, {"formula": "Pt", "share_of_atoms": 0.333}], "energy_above_that_mixture_meV_per_atom": -17}, "notes_on_the_results": {"notes": ["The relaxed crystal is itself among the listed phases, one from Alexandria."]}, "run_times": {"relaxation_and_ground_state": ["The learned potential PET-OMat, first guess at the structure, which DFT may not use (9 atoms): 8 s on 4 vCPUs (Intel Xeon).", "Our DFT code, r²SCAN single point, 11 runs: from 11 s (9 atoms, 81 k-points, spin-polarised) to 3.8 min (36 atoms, 80 k-points, spin-polarised, light settings) on 4 vCPUs, summing to 9.0 min.", "Our DFT code, r²SCAN single point (36 atoms, 320 k-points, spin-polarised): 6 s on one H100 GPU.", "Our DFT code, r²SCAN relaxation, 2 runs (9 atoms, spin-polarised, 4 steps): 31 s (320 k-points) and 62 s (648 k-points) on 4 vCPUs (Intel Xeon).", "Our DFT code, r²SCAN relaxation, 2 runs (spin-polarised, 4 steps): 4 s (9 atoms, 1,280 k-points) and 4 s (18 atoms, 324 k-points) on one H100 GPU.", "Our DFT code, r²SCAN relaxation (36 atoms, 320 k-points, spin-polarised, 4 steps): 4.6 min on 16 vCPUs (Intel Xeon).", "Our DFT code, r²SCAN single point (9 atoms, 320 k-points, spin-polarised, light settings): 52 s on 4 vCPUs (Intel Xeon Platinum 8488C).", "Our DFT code, r²SCAN single point (18 atoms, 324 k-points, spin-polarised): 67 s on one H100 GPU.", "Our DFT code, r²SCAN relaxation (18 atoms, 324 k-points, spin-polarised, 4 steps): 7.6 min on 32 vCPUs (Intel Xeon).", "Our DFT code, r²SCAN single point with band energies (9 atoms, 1,280 k-points, bands at 159 k-points, spin-polarised): 3.4 min on 4 vCPUs (AMD EPYC 7R32).", "Our DFT code, r²SCAN single point with density of states (9 atoms, 192 k-points, 1,536-point k-mesh for the density of states, spin-polarised): 15 s on 16 vCPUs (AMD EPYC).", "Our DFT code, r²SCAN+SOC single point with density of states (9 atoms, 192 k-points, 1,536-point k-mesh for the density of states): 88 s on 16 vCPUs (AMD EPYC).", "Together these used 6.8 vCPU-hours and 81 s of an H100."]}}